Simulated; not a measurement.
{"formula": "In2Ti3S8", "space_group": "C2/m", "property": "magnetic moments under pressure", "method": {"name": "r²SCAN, from cells of slightly less and more volume with the shape and atoms relaxed, at 0 K", "program": "dft", "known_error": "In our tests of r²SCAN on three strongly magnetic metals, the net moment's fall with pressure was within 12% of the measured one in two of them, but three times too small in YFe₂, and in 29 crystals whose d ln m/d ln V was 1 or more, another meta-GGA found no magnetic order in half, and typically differed by a factor of two in the rest."}, "notes": ["The remaining notes are on the crystal's structure and ground state.", "r²SCAN can give a metal moments that are too large, or that the real one lacks, and can choose the wrong order."], "caution": "The crystal's structure or ground state is in some doubt; see the notes after the results.", "values": {"log_moment_slope_with_log_volume": 0.51, "hydrostatic_bulk_modulus_GPa": 68.3}, "structure": {"cell": {"a": 12.808, "b": 7.315, "c": 6.305, "beta": 109.93}, "sites": [["In", "4i", 0.3161, 0, 0.8618], ["Ti", "2a", 0, 0, 0], ["Ti", "4h", 0, 0.2762, 0.5], ["S", "4i", 0.1076, 0, 0.74], ["S", "4i", 0.3739, 0, 0.2823], ["S", "8j", 0.1147, 0.2248, 0.2664]], "relaxed_in": "r²SCAN", "starting_structure": "a calculated one from the Alexandria database"}, "ground_state": {"method": "r²SCAN", "program": "dft", "energy_above_hull_meV_per_atom": 64, "magnetic_order": "antiferromagnetic"}, "notes_on_the_results": {"notes": ["With 2% less and more volume (steps of 0.02 in ln V), and the shape and atoms relaxed, in the same magnetic order, the pressure changes by +1.42 and −1.31 GPa, which is a bulk modulus of 68.3 GPa. Each 1% of volume changes a by 0.31%, b by 0.32% and c by 0.31%, and the angles too.", "The integral of the spin density's size, which is 0.17 μB per atom, changes by −1.04% when squeezed and by +0.99% when stretched, so d ln m/d ln V is 0.51.", "The remaining notes are on the crystal's structure and ground state.", "The ground state's bands, in r²SCAN, touch or overlap only slightly, and that functional can close a real gap."]}, "run_times": {"this_property": ["r²SCAN relaxation in a fixed cell, 9 runs (26 atoms, 160 k-points, spin-polarised): from 64 s to 2.9 min (both of those: 5 steps) on 16 vCPUs, summing to 16 min."]}}